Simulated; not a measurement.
{"formula": "Ga3AlAs4", "space_group": "P-43m", "property": "point defect", "of": {"defect": "Ga vacancy"}, "method": {"name": "HSE06 supercell at one k-point, with the atoms relaxed from where r²SCAN left them after a search in PBEsol, and corrected for its size, with r²SCAN's changes of energy in a larger supercell of 96 atoms", "program": "VASP 6.6.1, with our DFT code for the band gap and the permittivities, and pydefect 0.10.1 for the correction", "known_error": "This sort of defect wasn't checked systematically, but donors' levels deeper than 0.1 eV were 0.3 eV from measured ones on average, and anion vacancies' 0.5 eV; those tests had no larger supercell and no relaxation in the hybrid."}, "notes": ["At a charge of −1 or above, the vacancy's holes can bond the anions around it in many ways. So further starting structures brought those anions together, or moved one towards the empty site. The most promising new structures, if any, were also relaxed in r²SCAN, and count where it finds them clearly lower. A still lower one isn't ruled out.", "The remaining notes are on the crystal's structure and ground state.", "The gap in r²SCAN is typically 20 to 30% too narrow, by our tests."], "caution": "Some of these results are doubtful; see the notes after them.", "structure": {"cell": {"a": 5.671}, "sites": [["Ga", "3c", 0, 0.5, 0.5], ["Al", "1a", 0, 0, 0], ["As", "4e", 0.2498, 0.2498, 0.2498]], "relaxed_in": "r²SCAN", "starting_structure": "an ordered model of a disordered alloy, made by putting other elements into a structure from the Materials Project or the Crystallography Open Database and relaxing it with the learned potential PET-OMat"}, "values": {"host_band_gap_eV": 1.66, "stable_charges": [3, 1, -1, -2, -3], "transition_levels": [{"charges": "+3/+1", "above_valence_band_eV": 0.37, "below_conduction_band_eV": 1.29}, {"charges": "+1/-1", "above_valence_band_eV": 0.47, "below_conduction_band_eV": 1.19}, {"charges": "-1/-2", "above_valence_band_eV": 0.76, "below_conduction_band_eV": 0.9}, {"charges": "-2/-3", "above_valence_band_eV": 0.99, "below_conduction_band_eV": 0.67}], "capture_of_a_carrier": {"charge_before": -1, "captures": "electron", "zero_phonon_line_eV": 0.9, "relaxation_energy_eV": 0.24, "mean_phonon_energy_meV": 23, "huang_rhys_factor": null, "classical_barrier_to_nonradiative_capture_eV": null, "emission_peak_if_radiative_eV": 0.66, "emission_width_at_300_K_eV": 0.27}}, "ground_state": {"method": "r²SCAN", "program": "our DFT code", "energy_above_hull_meV_per_atom": 3, "magnetic_order": "none"}, "notes_on_the_results": {"notes": ["Charges from +3 to −3 were calculated, in a supercell of 48 atoms whose images lie 9.8 Å apart. There, at one mean-value k-point, away from Γ, VASP relaxed 37 defect structures with PBEsol, and then, with r²SCAN, the best at each charge that the defect held. A relaxation stops, often at its first step in the second functional, once it is predicted to gain under 4 meV more in the first or 8 meV in the second, and that gain is counted. One that runs out of steps may have up to 50 meV left. The size correction (after Kumagai and Oba) uses a static permittivity of 12.6.", "VASP then relaxed the perfect cell and seven of the defect's structures in HSE06, on the same lattice. The perfect cell's atoms hardly moved. The valence-band top is the perfect cell's highest level, moved by r²SCAN's step from its k-point to the true top, and the gap of 1.7 eV is HSE06's by our DFT code.", "A hybrid can put a charge's structures and spins in another order than r²SCAN does, and tends to favour bonds between anions. So any other one that r²SCAN had relaxed was to be repeated too, if by r²SCAN's differences of energy it would come within 0.5 eV of being stable in HSE06, or within 0.8 eV where it has more such bonds than r²SCAN's choice. That added three relaxations, at a charge of 0 and −1, but none of them changes the stable states. These states were compared only in the first supercell.", "With r²SCAN, VASP also relaxed the states that are stable or nearly so in a larger supercell, of 96 atoms whose images lie 13.9 Å apart, and corrected them likewise. That changed their energies by −0.11 eV at +3, +0.02 eV at +2, +0.07 eV at +1, −0.20 eV at 0, −0.25 eV at −1, −0.21 eV at −2 and −0.09 eV at −3. HSE06 wasn't run in that cell, and its energies at those charges are given the same changes. A still larger cell might move a level by up to as much again, either way.", "As the Fermi level rises through the gap, the defect's charge goes from +3 to +1, then −1, then −2, then −3. (+3/+1) lies 0.37 eV above the valence-band top and 1.29 eV below the conduction-band bottom. It takes more than one electron at once (negative U), and there the charge +2 lies 0.21 eV higher. (+1/−1) lies 0.47 eV above the valence-band top and 1.19 eV below the conduction-band bottom. It takes more than one electron at once (negative U), and there the charge 0 lies 0.19 eV higher. (−1/−2) lies 0.76 eV above the valence-band top and 0.90 eV below the conduction-band bottom. (−2/−3) lies 0.99 eV above the valence-band top and 0.67 eV below the conduction-band bottom.", "Counting from the valence-band top, the study from r²SCAN's energies, in the same gap, has (+3/+1) at 0.26 eV; (+1/−1) at 0.26 eV; (−1/−2) at 0.68 eV; (−2/−3) at 0.98 eV.", "At a charge of −3, its 4 nearest As (at first 2.46 Å away) move about 0.25 Å inwards. At a charge of −2, with one unpaired electron and 53% of the atoms' spin on two As, its 4 nearest As (at first 2.46 Å away) move about 0.2 Å inwards. At a charge of −1, with two unpaired electrons and 60% of the atoms' spin on two As, its 4 nearest As (at first 2.46 Å away) move by up to 0.3 Å inwards. At a charge of +1, one As atom nearby moves 2.3 Å, into the empty site, and then has 3 As at 2.48 Å. At a charge of +3, one As atom nearby moves 2.3 Å, into the empty site, and then has 3 As at 2.47 Å.", "The defect's own relaxation in HSE06 gained 0.02 eV at +3, 0.03 eV at +2, 0.01 eV at +1, 0.00 eV at 0, 0.02 eV at −1, 0.02 eV at −2 and 0.01 eV at −3.", "At a charge of −1 the defect can capture an electron from the conduction-band bottom, which frees 0.90 eV. The atoms then move, by 4.2 amu^½ Å in mass-weighted distance, and give 0.24 eV to phonons, so the emission peaks at 0.66 eV. Of that relaxation, 0.07 eV is the correction for the cell's size, mostly for the ions' polarisation beyond it. The motion and its forces are only those within the cell. By the forces that set off that motion, the phonons' mean energy is 23 meV. That makes the band 0.18 eV wide at half its height in the cold, and 0.27 eV at 300 K. The classical barrier to capture and the Huang–Rhys factor are too sensitive to the small forces that were left on the initial structure to be given. Any error in HSE06's gap passes into these energies. Stiff modes rule the phonons' mean energy, so a Huang–Rhys factor made from it would be a lower bound. In our one test, HSE06 put the emission of C in GaN 0.6 eV too low.", "Each charge's spin was chosen at a k-point that splits degenerate levels, and in PBEsol unless another came close there, so a higher one may be the true one. At a charge of +1 and +3 it has in effect become As on Ga's site beside a vacancy of As. No barrier to that change was calculated, so a plain vacancy may persist, with other levels. Only the nearest neighbours are listed, so longer bonds may be left out.", "The charge −2 is stable by only 0.11 eV, which is within this method's error, so it may not be stable at all."]}, "run_times": {"this_property": ["Our DFT code, r²SCAN single point (8 atoms, 54 k-points): 5 s on 4 vCPUs (AMD EPYC).", "Our DFT code, HSE06 single point with band energies (8 atoms, 5×5×5 k-mesh, bands at 1 k-point): 34 s on 16 vCPUs (AMD EPYC).", "Our DFT code, r²SCAN single point with band energies (8 atoms, 5×5×5 k-mesh, bands at 4 k-points): 5 s on 4 vCPUs (AMD EPYC).", "Our DFT code, r²SCAN DFPT Γ-point phonons, permittivity and Born charges with their ground state (8 atoms, 128 k-points, 432-point k-mesh for the density and further k-points of its own for the field's response): 35 s on 16 vCPUs (AMD EPYC).", "pydefect, finite-size charge corrections, 59 runs: 2 to 3 s each on 4 vCPUs (AMD EPYC), summing to 2.0 min.", "Its runs, timed or not, include those on the perfect crystal, and the semilocal search for the defect's structures."]}}